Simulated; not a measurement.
{"property": "formation energy and charge levels of a defect in a 2D semiconductor or insulator", "host": "monolayer WSe₂ (2H)", "formula": "WSe2", "defect": "Sn on a site of W beside an adatom of H", "symbol": "Sn_W–H_ad", "series": ["Atoms on a site of W, beside an adatom of H, in monolayer WSe₂, with what is put in changing", "Monolayers with Sn on the site of a cation beside H as an adatom, with the host changing"], "method": "Plane-wave PAW DFT in our DFT code, on a free-standing monolayer that repeats only in its plane, with no symmetry and no vibrations. r²SCAN+rVV10 made 107 rough relaxations in a cell of 48 sites at one k-point, from different sites, remade bonds, random moves and net spins, and from the lowest neutral shapes among 120 relaxations in the learned potential PET-MAD and in another. r²SCAN+rVV10 relaxed the lowest few at each charge in the main cell of 108 sites at Γ, and HSE06, which has no dispersion here, relaxed the lowest few of those, and each charge's shape at the next. r²SCAN+rVV10 also tried HSE06's lowest. rev-vdW-DF2 relaxed only r²SCAN+rVV10's lowest, or failing that HSE06's. Each of these three functionals has its own lattice, which is held. Forces were brought under 0.025 eV/Å. The charges from −2 to +2 were tried. The screened hybrid is a single point on HSE06's structure. It is r²SCAN with a share of exact exchange that follows the sheet's calculated screening, from 6% at short range to 100% at long range. Spin–orbit coupling is only in the values that name it, which are single points with any moment along the normal. Each listed charge's lowest state in the main cell was tested by our DFT code's search for lower electronic states. A charged cell is corrected to a lone defect by our own form of the dielectric-slab correction (after Komsa and others, Phys. Rev. X 4, 031044), with r²SCAN+rVV10's static polarisabilities and the far atoms' potentials.", "lab_check_and_known_error": "This kind missed its lab check for levels, sites and ionisation energies, and passed it for the type of doping. The levels were measured by tunnelling in Mo and W dichalcogenides on substrates, while these sheets are free, and are themselves uncertain by 0.1 to 0.35 eV. With spin–orbit shifts added, HSE06's one-electron levels missed 21 measured depths by 0.30 eV on average (14% of the gap, against a mark of 10%), mostly by being shallower, and ordered 87% of clearly different pairs rightly. Its charge transition levels missed 12 by 0.29 eV (15%), the screened hybrid's by 0.27 (14%), and both ordered only 55% rightly. HSE06 had the measured type of doping in 24 of 26 cases, and the site, shape or spin in 10 of 14, some of them measured on thicker crystals, and two hosts' ionisation energies missed by 3% on average. Before doubtful measurements were set aside those were 25 of 29, 10 of 15 and, for three hosts, 6%. No formation energy was checked against a measurement. In r²SCAN+rVV10, and mostly in Mo and W dichalcogenides, a cell about twice as large moved formation energies and levels by 0.02 eV on average (under 1% of the mean energy or gap), though a shallow carrier's can move by 0.2. In that functional VASP repeated 49 formation energies to 0.02 eV on average (0.7% of their mean size), and 99 levels to under 0.01 eV (0.3% of the gap). In 59 cases from across this kind, a search with three times the starts found an HSE06 state that was over 0.1 eV lower (4% of a typical gap) at 10 of 195 charges, by up to 0.85 eV, though at none in a Mo or W dichalcogenide.", "definitions": "A defect counts as named while its guests stay near their sites and no other atom leaves its own by most of a bond. Other defects of the same atoms, such as swaps, weren't searched in full. Charge transition levels are thermodynamic, between the lowest shapes and spins found at each charge, and include the weakly screened energy of charging a sheet in vacuum. Of the band gaps, only the screened hybrid's and G₀W₀'s have that energy too, so a level just beyond another method's edge (a negative depth) can be inside a free sheet's gap. The screened hybrid's depths can be a few tenths of an eV too large, as its gap is mostly wider than G₀W₀'s and lacks spin–orbit coupling. A substrate or a dielectric would narrow the gap, and make donors and acceptors shallower. A carrier spreads over the cell if its mean weight on the outer half of the atoms is over 60% of that on all. A charge that is only such a carrier isn't counted, and a method that doesn't hold a charge has no value for its levels. A defect that is positive at mid-gap acts as a donor, and one that is negative as an acceptor, while a neutral one may still be a deep trap. There two charges are given where a level lies within 0.1 eV, and a neutral defect's spread carrier counts as given up. The screening length is 2π times the in-plane polarisability. One-electron levels are Kohn–Sham eigenvalues above that method's valence band, aligned by the far atoms with no charge correction. They're among the ten bands on either side of the last filled one, less those that spread over the cell. Without spin or spin–orbit coupling each holds two electrons. HSE06's solid reservoirs have r²SCAN+rVV10's cells, which are scaled to its own minimum unless they hold layers, chains or molecules. In a limit that is rich in one of the host's elements, the monolayer sets the other's, and no further compound is considered. A method in which the monolayer is unstable against its elements has no such limits. Heights count from the bent sheet, and nearest atoms are in Å from the defect's middle, with z along the normal. Moments are Hirshfeld's. A small v is a vacancy.", "notes": ["In HSE06 and r²SCAN+rVV10 neutral Sn_W–H_ad is metastable, since the same atoms are lower as another defect, which is described at the end. No barrier between them was calculated, and no other neutral value is of that form.", "Sn_W–H_ad(+1) has another spin within 0.05 eV in HSE06, so its spin is undecided.", "Sn_W–H_ad(+1) has opposed moments in HSE06, which favours them, so it may be a broken-symmetry stand-in for the true spin state. Its largest moment is 0.4 μB there, and 0.4 in r²SCAN+rVV10.", "In r²SCAN+rVV10 the level to the charge +2 lies well inside the valence band, and isn't listed.", "In r²SCAN+rVV10 the level to the charge -2 lies well inside the conduction band, and isn't listed."], "host_values": {"lattice_constants_Å": {"HSE06": [3.287], "r²SCAN+rVV10": [3.299], "rev-vdW-DF2": [3.304]}, "bonds_in_HSE06_Å": {"W–Se": [2.52]}, "band_gap_eV": {"HSE06": 2.08, "screened hybrid": 2.58, "r²SCAN+rVV10": 1.7, "rev-vdW-DF2": 1.6, "r²SCAN+rVV10 with spin–orbit coupling": 1.41, "G₀W₀ from r²SCAN, on HSE06's structure": 2.35}, "valence_band_from_the_vacuum_eV": {"HSE06": -5.47, "screened hybrid": -5.77, "r²SCAN+rVV10": -5.34, "rev-vdW-DF2": -5.31, "r²SCAN+rVV10 with spin–orbit coupling": -5.09}, "static_screening_length_in_r²SCAN+rVV10_Å": 44.1, "formation_energy_eV_per_formula_unit": {"HSE06": -1.94, "r²SCAN+rVV10": -1.62, "rev-vdW-DF2": -1.48}}, "formation_energy_when_neutral_eV": {"caution": "Some of these results are doubtful; see the notes after them.", "from α-Sn, H₂ gas and bcc W": {"HSE06": 4.85, "r²SCAN+rVV10": 4.47, "rev-vdW-DF2": 4.46}, "on the two limits": "They are lower bounds, since a guest's own compounds with the host's elements may form first, which can raise them by several eV.", "W-rich, with Sn from α-Sn and H from H₂ gas": {"HSE06": 4.85, "r²SCAN+rVV10": 4.47, "rev-vdW-DF2": 4.46}, "Se-rich, with Sn from α-Sn and H from H₂ gas": {"HSE06": 2.91, "r²SCAN+rVV10": 2.85, "rev-vdW-DF2": 2.98}, "notes_on_the_results": {"caution": ["At the charge 0 the same atoms were 0.4 eV lower as another defect, in HSE06, which isn't counted."]}}, "energy_to_part_it_into_its_two_neutral_defects_eV": {"HSE06": 1.74, "r²SCAN+rVV10": 1.66, "rev-vdW-DF2": 1.68}, "charge_with_the_Fermi_level_at_mid_gap": {"HSE06": "0 or -1", "screened hybrid": "0 or -1", "r²SCAN+rVV10": "0 or -1", "rev-vdW-DF2": "0 or -1"}, "charges_stable_within_the_gap": {"HSE06": [1, 0, -1], "screened hybrid": [1, 0, -1]}, "charge_transition_levels": [{"transition": "(+1/0)", "caution": "Some of these results are doubtful; see the notes after them.", "from_the_vacuum_eV": {"HSE06": -5.18, "screened hybrid": -5.2, "r²SCAN+rVV10": -5.22, "rev-vdW-DF2": -5.31, "r²SCAN+rVV10 with spin–orbit coupling": -5.17}, "above_the_valence_band_eV": {"HSE06": 0.29, "screened hybrid": 0.57, "r²SCAN+rVV10": 0.13, "rev-vdW-DF2": 0.01, "r²SCAN+rVV10 with spin–orbit coupling": -0.08}, "below_the_conduction_band_eV": {"HSE06": 1.78, "screened hybrid": 2.01, "r²SCAN+rVV10": 1.57, "rev-vdW-DF2": 1.59, "r²SCAN+rVV10 with spin–orbit coupling": 1.5}, "notes_on_the_results": {"caution": ["At the charge +1 the same atoms were 0.4 eV lower as another defect, in r²SCAN+rVV10's rough search, which isn't counted. At the charge 0 the same atoms were 0.4 eV lower as another defect, in HSE06, which isn't counted."]}}, {"transition": "(0/-1)", "caution": "Some of these results are doubtful; see the notes after them.", "from_the_vacuum_eV": {"HSE06": -4.41, "screened hybrid": -4.43, "r²SCAN+rVV10": -4.43, "rev-vdW-DF2": -4.47, "r²SCAN+rVV10 with spin–orbit coupling": -4.39}, "above_the_valence_band_eV": {"HSE06": 1.06, "screened hybrid": 1.34, "r²SCAN+rVV10": 0.91, "rev-vdW-DF2": 0.84, "r²SCAN+rVV10 with spin–orbit coupling": 0.7}, "below_the_conduction_band_eV": {"HSE06": 1.02, "screened hybrid": 1.24, "r²SCAN+rVV10": 0.79, "rev-vdW-DF2": 0.75, "r²SCAN+rVV10 with spin–orbit coupling": 0.71}, "notes_on_the_results": {"caution": ["At the charge 0 the same atoms were 0.4 eV lower as another defect, in HSE06, which isn't counted. At the charge -1 the same atoms were 0.5 eV lower as another defect, in r²SCAN+rVV10's rough search, which isn't counted."]}}], "agreement_of_the_methods": "HSE06, r²SCAN+rVV10 and rev-vdW-DF2 agree on the sign of the formation energy from the elements, and span 0.39 eV, or 8% of the largest. HSE06, screened hybrid, r²SCAN+rVV10 and rev-vdW-DF2 agree on its charge at mid-gap, though a level lies close to there. From the vacuum, the 4 functionals' (+1/0) levels span 0.13 eV, or 6% of HSE06's gap. From the vacuum, the 4 functionals' (0/-1) levels span 0.06 eV, or 3% of HSE06's gap.", "states": [{"charge": 1, "method": "HSE06", "net_spin_μB": 0, "structure": "One Sn lies 0.30 Å along the normal and 0.54 Å sideways from a site of W, with 5 Se at 2.56 (×2), 2.62 (×2) and 2.65 Å and 4 W at 2.95 (×2) and 3.51 (×2) Å. From it, that site's other neighbours are 1 Se at 3.32 Å. One H lies 1.22 Å beyond the sheet's outer plane of atoms, leaning from its nearest atom, with 1 Se at 1.48 Å. The Sn and the H are 4.77 Å apart.", "largest_moments_μB": ["W 0.44", "W -0.44", "W -0.28", "W 0.28", "W 0.06", "W -0.06"], "Bader_charges_e": ["Sn +1.18", "H -0.06"], "one_electron_levels_in_the_gap_eV": {"HSE06": ["0.89: up, empty, 66% on W, 31% on Se", "1.77: up, empty, 63% on W, 35% on Se", "1.93: up, empty, 52% on Se, 36% on W, 11% on Sn", "0.89: down, empty, 66% on W, 31% on Se", "1.77: down, empty, 63% on W, 35% on Se", "1.93: down, empty, 52% on Se, 36% on W, 11% on Sn"], "r²SCAN+rVV10 with spin–orbit coupling": ["0.32 (×2): empty", "1.22 (×2): empty", "1.31 (×2): empty"]}, "charge_correction_eV": 0.76, "nearest_atoms": ["Sn 1.51 0.87 -0.33", "H -1.51 -0.87 2.93", "Se -0.71 -0.41 1.78", "Se -0.61 -0.35 -1.36", "Se 0.99 2.62 1.55", "Se 2.76 -0.45 1.55", "Se 0.96 2.83 -1.88", "Se 2.93 -0.59 -1.88", "Se -2.32 -3.28 1.78", "Se -4.01 -0.37 1.78", "W 4.44 0.61 -0.12", "W 2.75 3.54 -0.12", "W -2.42 0.58 0.12", "W -0.71 -2.39 0.12", "W -0.66 3.62 -0.04", "W 2.80 -2.38 -0.05", "Se 4.38 2.53 -1.77", "Se -2.24 2.56 1.67", "Se 1.10 -3.22 1.67", "Se 4.33 2.50 1.56"], "next_states_found": [{"higher_by_eV": {"HSE06": 0.0}, "net_spin_μB": 2, "structure": "One Sn lies 0.29 Å along the normal and 0.54 Å sideways from a site of W, with 5 Se at 2.56 (×2), 2.62 (×2) and 2.66 Å and 4 W at 2.95 (×2) and 3.51 (×2) Å. From it, that site's other neighbours are 1 Se at 3.31 Å. One H lies 1.22 Å beyond the sheet's outer plane of atoms, leaning from its nearest atom, with 1 Se at 1.48 Å. The Sn and the H are 4.77 Å apart."}, {"higher_by_eV": {"HSE06": 0.12}, "net_spin_μB": 2, "structure": "One Sn lies 0.34 Å along the normal and 0.55 Å sideways from a site of W, with 5 Se at 2.55 (×2) and 2.64 (×3) Å and 4 W at 2.95 (×2) and 3.51 (×2) Å. From it, that site's other neighbours are 1 Se at 3.67 Å. One H lies 1.75 Å along the normal and 0.81 Å sideways from a site of W, with 1 Se at 1.48 Å. The Sn and the H are 2.54 Å apart."}]}, {"charge": 0, "method": "HSE06", "net_spin_μB": 1, "structure": "One Sn lies 0.28 Å along the normal and 0.54 Å sideways from a site of W, with 5 Se at 2.55, 2.57, 2.60 and 2.63 (×2) Å and 4 W at 2.96 (×2), 3.50 and 3.52 Å. From it, that site's other neighbours are 1 Se at 3.28 Å. One H lies 1.19 Å beyond the sheet's outer plane of atoms, leaning from its nearest atom, with 1 Se at 1.48 Å. The Sn and the H are 4.75 Å apart.", "largest_moments_μB": ["W 0.45", "W 0.28", "W 0.06"], "Bader_charges_e": ["Sn +1.20", "H -0.08"], "one_electron_levels_in_the_gap_eV": {"HSE06": ["0.00: up, filled, 66% on W, 31% on Se", "0.10: up, filled, 61% on W, 36% on Se", "0.37: up, filled, 66% on W, 31% on Se", "1.79: up, empty, 62% on W, 36% on Se", "2.00: up, empty, 49% on Se, 41% on W, 10% on Sn", "0.37: down, filled, 66% on W, 30% on Se", "0.99: down, empty, 65% on W, 32% on Se", "2.03: down, empty, 50% on Se, 41% on W, 9% on Sn"], "r²SCAN+rVV10 with spin–orbit coupling": ["0.18 (×2): filled", "0.41: empty", "1.30: empty"]}, "nearest_atoms": ["Sn 1.50 0.89 -0.32", "H -1.50 -0.89 2.90", "Se -0.68 -0.42 1.76", "Se -0.58 -0.35 -1.36", "Se 2.72 -0.44 1.54", "Se 2.90 -0.58 -1.87", "Se 0.97 2.86 -1.88", "Se 1.00 2.66 1.56", "Se -2.30 -3.27 1.75", "Se -3.99 -0.37 1.77", "W 4.43 0.60 -0.11", "W 2.75 3.56 -0.11", "W -2.40 0.57 0.11", "W -0.65 -2.39 0.10", "W 2.74 -2.39 -0.04", "W -0.66 3.64 -0.04", "Se 4.37 2.53 -1.76", "Se 1.10 -3.25 1.68", "Se -2.23 2.56 1.67", "Se 4.32 2.50 1.56"], "next_states_found": [{"higher_by_eV": {"HSE06": 0.13}, "net_spin_μB": 1, "structure": "One Sn lies 0.34 Å along the normal and 0.54 Å sideways from a site of W, with 5 Se at 2.55 (×2), 2.62 (×2) and 2.66 Å and 4 W at 2.96 (×2), 3.51 and 3.53 Å. From it, that site's other neighbours are 1 Se at 3.61 Å. One H lies 1.73 Å along the normal and 0.78 Å sideways from a site of W, with 1 Se at 1.49 Å. The Sn and the H are 2.48 Å apart."}]}, {"charge": -1, "method": "HSE06", "net_spin_μB": 0, "structure": "One Sn lies 0.26 Å along the normal and 0.53 Å sideways from a site of W, with 5 Se at 2.57 (×2), 2.60 (×2) and 2.62 Å and 4 W at 2.97 (×2) and 3.51 (×2) Å. From it, that site's other neighbours are 1 Se at 3.24 Å. One H lies 1.17 Å beyond the sheet's outer plane of atoms, leaning from its nearest atom, with 1 Se at 1.48 Å. The Sn and the H are 4.70 Å apart.", "Bader_charges_e": ["Sn +1.22", "H -0.09"], "one_electron_levels_in_the_gap_eV": {"HSE06": ["0.20: filled, 57% on W, 38% on Se, 5% on Sn", "0.40: filled, 65% on W, 30% on Se", "0.50: filled, 66% on W, 33% on Se"], "r²SCAN+rVV10 with spin–orbit coupling": ["0.19 (×2): filled", "0.34 (×2): filled"]}, "charge_correction_eV": 0.71, "nearest_atoms": ["Sn 1.51 0.87 -0.29", "H -1.51 -0.87 2.87", "Se -0.67 -0.39 1.75", "Se -0.56 -0.32 -1.36", "Se 0.99 2.63 1.56", "Se 2.77 -0.45 1.56", "Se 2.92 -0.58 -1.86", "Se 0.95 2.82 -1.86", "Se -2.29 -3.26 1.74", "Se -3.97 -0.35 1.74", "W 4.45 0.58 -0.10", "W 2.73 3.57 -0.10", "W -0.64 -2.37 0.10", "W -2.38 0.63 0.10", "W 2.76 -2.40 -0.04", "W -0.70 3.59 -0.04", "Se 4.35 2.51 -1.75", "Se 1.10 -3.24 1.68", "Se -2.26 2.57 1.68", "Se 4.31 2.49 1.56"], "next_states_found": [{"higher_by_eV": {"HSE06": 0.15}, "net_spin_μB": 0, "structure": "One Sn lies 0.31 Å along the normal and 0.53 Å sideways from a site of W, with 5 Se at 2.56 (×2), 2.60 and 2.63 (×2) Å and 4 W at 2.97 (×2) and 3.51 (×2) Å. From it, that site's other neighbours are 1 Se at 3.56 Å. One H lies 1.75 Å along the normal and 0.74 Å sideways from a site of W, with 1 Se at 1.49 Å. The Sn and the H are 2.45 Å apart."}]}], "lowest_neutral_shapes_of_the_search": [{"method": "r²SCAN+rVV10, roughly, in the small cell", "above_the_lowest_eV": 0.0, "net_spin_μB": 1, "structure": "One Sn lies 0.28 Å along the normal and 0.51 Å sideways from a site of W, with 5 Se at 2.56 (×2), 2.60 and 2.63 (×2) Å and 4 W at 2.96 (×2), 3.49 and 3.51 Å. From it, that site's other neighbours are 1 Se at 3.28 Å. One H lies 1.20 Å beyond the sheet's outer plane of atoms, leaning from its nearest atom, with 1 Se at 1.48 Å. The Sn and the H are 4.75 Å apart."}, {"method": "r²SCAN+rVV10, roughly, in the small cell", "above_the_lowest_eV": 0.12, "net_spin_μB": 1, "structure": "One Sn lies 0.32 Å along the normal and 0.52 Å sideways from a site of W, with 5 Se at 2.55 (×2), 2.62 (×2) and 2.66 Å and 4 W at 2.96 (×2), 3.49 and 3.52 Å. From it, that site's other neighbours are 1 Se at 3.60 Å. One H lies 1.73 Å along the normal and 0.80 Å sideways from a site of W, with 1 Se at 1.49 Å. The Sn and the H are 2.47 Å apart."}, {"method": "r²SCAN+rVV10, roughly, in the small cell", "above_the_lowest_eV": 0.86, "net_spin_μB": 1, "structure": "One Sn lies 0.09 Å along the normal and 0.10 Å sideways from a site of W, with 6 Se at 2.59, 2.62, 2.65 (×2), 2.66 and 2.75 Å and 6 W at 3.34, 3.37, 3.39, 3.43, 3.50 and 3.54 Å. One H lies 0.18 Å beyond the sheet's outer plane of atoms, bridging two atoms, with 1 Se at 1.64 Å and 1 W at 1.87 Å. The Sn and the H are 3.70 Å apart."}], "the_same_neutral_atoms_as_another_defect": {"lower_by_eV": {"HSE06": 0.41, "r²SCAN+rVV10": 0.46}, "method": "HSE06", "net_spin_μB": 1, "structure": "One Sn lies 0.21 Å sideways from a site of W, with 6 Se at 2.59 (×2), 2.63 (×2) and 2.76 (×2) Å and 6 W at 3.22, 3.26, 3.39, 3.49, 3.56 and 3.61 Å. One H lies in the sheet's middle plane, bridging two atoms, with 2 W at 1.84 and 1.86 Å. The Sn and the H are 2.32 Å apart."}, "run_times": ["r²SCAN+rVV10 single point in our DFT code (48 atoms): 18 s on 4 vCPUs (AMD EPYC).", "r²SCAN+rVV10 rough relaxations of the search, up to eight in turn, in our DFT code, 16 runs (49 atoms): 158 to 1,891 s each on 4 vCPUs (AMD EPYC 9755).", "relaxations with a learned potential, and not DFT (49 atoms): 3 s on one shared H100.", "relaxations with the learned potential PET-MAD, and not DFT (49 atoms): 137 s on 16 vCPUs (AMD EPYC).", "r²SCAN+rVV10 single point in our DFT code, 5 runs (108 to 109 atoms): 47 to 303 s each on 16 vCPUs (AMD EPYC, AMD EPYC 9755, Intel Xeon 6975P-C).", "r²SCAN+rVV10 relaxation in our DFT code, 14 runs (109 atoms): 133 to 433 s each on 16 vCPUs (AMD EPYC 9755, Intel Xeon 6975P-C).", "HSE06 single point in our DFT code (108 atoms): 17 s on one H200.", "HSE06 relaxation in our DFT code, 9 runs (109 atoms): 15 to 26 s each on one H100.", "r²SCAN+rVV10 search for a lower electronic state in our DFT code, 5 runs (109 atoms): 562 to 3,301 s each on 16 vCPUs (AMD EPYC 9755, Intel Xeon 6975P-C).", "HSE06 search for a lower electronic state in our DFT code, 4 runs (109 atoms): 58 to 79 s each on one H100.", "screened hybrid single point in our DFT code (108 atoms): 36 s on one H200.", "screened hybrid single point with a search for a lower electronic state in our DFT code, 3 runs (109 atoms): 59 to 157 s each on one H100.", "rev-vdW-DF2 single point in our DFT code (108 atoms): 42 s on 16 vCPUs (AMD EPYC).", "rev-vdW-DF2 relaxation with a search for a lower electronic state in our DFT code, 3 runs (109 atoms): 143 to 475 s each on 16 vCPUs (AMD EPYC 9755, Intel Xeon 6975P-C).", "r²SCAN+rVV10 spin–orbit single point in our DFT code (108 atoms): 15 s on one H200.", "r²SCAN+rVV10 spin–orbit single point with a search for a lower electronic state in our DFT code, 3 runs (109 atoms): 25 to 57 s each on one H100."]}